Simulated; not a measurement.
{"formula": "Mg3GeTe4", "space_group": "I-42m", "property": "Pockels effect", "method": {"name": "r²SCAN perturbation theory for χ⁽²⁾, the Raman tensors and the Born charges, and r²SCAN+rVV10 finite displacements for the vibrations at Γ, in a clamped cell at 0 K and at low optical frequency", "program": "The DFT code, with our own scripts for combining those by Veithen, Gonze and Ghosez's formula", "known_error": "In our tests on three crystals whose gaps in r²SCAN are under 1.5 eV, CdSe's r was 0.9 times the measured one, GaAs's 1.4 times, and CuCl's had the wrong sign."}, "notes": ["r is in Voigt's notation, with x, y and z along a, b and c. Symmetry gives the entries that aren't listed, and all change sign in the inverted crystal.", "Each largest value is over all polarisations of the light and directions of the field. The field's sense, which isn't given, is the one that makes r positive, and its parts' signs follow that.", "A field E changes the refractive index n by −n³rE/2.", "The values leave out spin–orbit coupling.", "The remaining notes are on the crystal's structure and ground state.", "The gap in r²SCAN+rVV10 is typically 20 to 30% too narrow, by our tests."], "values": {"largest_r_pm_per_V": 0.62, "largest_n3r_pm_per_V": 10.2, "largest_n3r_over_the_permittivity_along_the_field_pm_per_V": 1.02, "of_the_largest_r": {"light_polarised": "at θ = 49° from z and φ = 45° from x", "field": "at θ = 67° from z and φ = −135° from x", "electrons_part_pm_per_V": -0.32, "ions_part_pm_per_V": 0.94, "clamped_permittivity_along_the_field": 10.1, "vibrations_that_give_most": [{"frequency_cm-1": 41, "part_pm_per_V": 1.8, "kinetic_energy": "84% on Te"}, {"frequency_cm-1": 150, "part_pm_per_V": -0.58, "kinetic_energy": "78% on Ge and 21% on Te"}]}, "r_pm_per_V": {"r41": 0.57, "r63": -0.41}, "electrons_parts_pm_per_V": {"r41": -0.46, "r63": -0.44}, "ions_parts_pm_per_V": {"r41": 1.03, "r63": 0.03}, "refractive_indices_for_light_polarised": {"across c": 2.577, "along c": 2.52}}, "structure": {"cell": {"a": 6.502, "c": 13.019}, "sites": [["Mg", "2a", 0, 0, 0], ["Mg", "4d", 0, 0.5, 0.25], ["Ge", "2b", 0, 0, 0.5], ["Te", "8i", 0.2424, 0.2424, 0.1282]], "relaxed_in": "r²SCAN+rVV10", "starting_structure": "a calculated one from the Alexandria database"}, "ground_state": {"method": "r²SCAN+rVV10", "program": "dft", "energy_above_hull_meV_per_atom": 115, "magnetic_order": "none"}, "notes_on_the_results": {"notes": ["The electrons' response keeps r²SCAN's own gap, which is about 1.3 eV on its k-mesh, though a mesh can miss the band edges. The cell is clamped, as above its acoustic resonances, so the part that a piezoelectric strain adds is left out.", "An assumed error of 0.06 eV/Å² in the force constants could change the largest r by about 0.21 pm/V.", "The product n³r is largest for about the same light and field as r.", "The ratio of n³r to the clamped permittivity along the field is largest for about the same light and field as r."]}, "run_times": {"this_property": ["r²SCAN DFPT Raman tensors and χ⁽²⁾ with their ground state (8 atoms, 4×4×4 k-mesh, 6×6×6 k-mesh for the density and further k-points of its own for the field's response): 5.2 min on 16 vCPUs (Intel Xeon).", "r²SCAN+rVV10 finite-difference Γ-point phonons with their ground state (8 atoms, 75 k-points): 22 s on 16 vCPUs (AMD EPYC).", "r²SCAN DFPT permittivity and Born charges with their ground state (8 atoms, 75 k-points, further k-points of its own for the field's response): 26 s on 16 vCPUs (Intel Xeon).", "Together these used 97 vCPU-minutes."]}}